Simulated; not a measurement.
{"title": "Ga(CH₃)₃(g) → Ga(CH₃)₂* + CH₃*, at two bonded surface atoms (bare In and bare As) on GaAs(110)", "sort": "dissociative adsorption", "process": "epitaxy on GaAs from the vapour, or its doping, pretreatment or contamination", "equation": "Ga(CH₃)₃(g) → Ga(CH₃)₂* + CH₃*", "surface": "GaAs(110): unreconstructed, and the face of cleavage rather than the usual one of growth. It is clean. The site is two bonded surface atoms (In and As), which are bare. In the equation, * marks a group on the surface.", "molecules": ["trimethylgallium"], "series": [{"series": "dissociative adsorption, as the site's atoms change (reaction: Ga(CH₃)₃(g) → Ga(CH₃)₂* + CH₃*; crystal: GaAs; face: (110); cover of the other sites: none; site: two bonded surface atoms)", "what_changes": "the site's atoms", "here": "at two bonded surface atoms (bare In and bare As)"}, {"series": "dissociative adsorption, as the reaction changes (crystal: GaAs; face: (110); cover of the other sites: none; at two bonded surface atoms (bare In and bare As))", "what_changes": "the reaction", "here": "Ga(CH₃)₃(g) → Ga(CH₃)₂* + CH₃*"}], "method": {"slab": "The slab has 5 atomic layers, and was built at the bulk's r²SCAN+rVV10 lattice constants. Its lowest layer is held, as is the underside's ending of H. The top's reconstruction and cover were chosen, and weren't tested against others. For this record DFT relaxed all but the 24 held atoms of the slab's 72 (Ga₂₉InAs₃₀H₁₂), in a periodic cell of 11.98 by 11.30 Å at 90° (1.35 nm²) that is 27.5 Å high.", "dft": "Plane-wave PAW DFT in our DFT code, with a cutoff of 510 eV (around which the plane waves fade out), a 2×2 mesh of k-points shifted from Γ by 0.5 and 0.5 of a step, Gaussian smearing of 0.02 eV and a dipole correction. Each gas is one molecule in a box, at the same cutoff. Structures were converged on r²SCAN+rVV10's own forces, to 0.03 eV/Å unless a doubt says otherwise, by our optimiser, in which a learned potential only chooses the next point. Each energy is then a single point with a search for lower electronic states, magnetic ones included. The values in HSE06-D3(BJ), rev-vdW-DF2, RPBE and ωB97M-V are such single points on r²SCAN+rVV10's structures, and not those methods' own minima or saddles. RPBE has no dispersion term, so can put a state that dispersion binds, as it does a large adsorbed molecule, far too high.", "search": "Paths were searched with the potential PET-MAD (PET-MAD-S 1.6, learned from r²SCAN without spin), with D3(BJ) added. From 2 choices of reacting atoms it relaxed 295 poses with the bonds half made, tried to climb from 42 of them to saddles, and drove the bonds from 30 other starts, and found 42 paths, repeats included. The choices were of these sorts: Ga(CH₃)₂ goes to the In atom and CH₃ to the As atom; Ga(CH₃)₂ goes to the As atom and CH₃ to the In atom. 3 of the lowest paths were then tried in DFT. A path, or another reaction altogether, may exist.", "zero_point_terms": "They are harmonic, from the vibrations of 19 atoms at and around the reacting bonds, with all the others held. Each is for r²SCAN+rVV10's own states, and needn't suit a method whose value is between others.", "warnings": "The optimiser's points go through the program's interface for dynamics, which can warn of a trajectory's energy whenever the search jumps to an unrelated structure. A real change of electronic state at a given structure shows against its single point, and is then listed as a doubt."}, "known_errors": ["This sort of step missed our check against measurements. Against 3 measured activation energies of hydrides' and HCl's sticking on Si(001) and Ge(001), with zero-point terms added and the lowest of our mechanisms for each, r²SCAN+rVV10 was off by 0.33 eV on average (98% of their mean size), and too low in each. On the same structures the error was 0.26 eV (77%) in HSE06-D3(BJ), 0.21 eV (62%) in rev-vdW-DF2, 0.19 eV (57%) in RPBE. An apparent activation energy of sticking is only a rough measure of the saddle's energy from the gas.", "In 94 random steps of this kind, a second search with two to four times the tries found a path more than 0.1 eV lower, or one with no barrier, in 6, where barriers averaged 1.0 eV. Six slower ones hadn't ended, and neither search can find a mechanism that wasn't among its routes.", "On our structures, mostly of non-metals, VASP's single points repeated 133 of r²SCAN+rVV10's barriers to 0.008 eV on average (1% of their mean size), and 159 reaction energies to 0.012 eV (1%). A finer k-mesh moved such values by under 0.01 eV on average (under 1%), and by 0.17 eV at most.", "Energies are electronic ones, extrapolated to no smearing, with no zero-point, thermal or entropy terms and no spin–orbit coupling. They hold for this slab and coverage, and the slab's size wasn't varied for this case."], "doubts": ["Some of these results are doubtful; see the notes after them."], "reacting_bonds": {"where_the_product's_search_began": "Ga(CH₃)₂ goes to the As atom and CH₃ to the In atom", "bonds_to_form": ["Ga73–As2", "C74–In5"], "bonds_to_break": ["Ga73–C74"]}, "outcome": "No path for this step was found, so the barrier is unknown. One search ended thus: “The path has a hump, at which no saddle was found.” The product is the lowest that a separate search with the potential found, relaxed by DFT.", "values": [{"quantity": "barrier", "definition": "No path was found.", "eV": null}, {"quantity": "adsorption energy", "definition": "The energy of the adsorbed complex less that of the reactants apart. It's negative where the gas binds, before it reacts. Only places near the reacting sites were searched.", "eV": {"r²SCAN+rVV10": -0.97, "HSE06-D3(BJ)": -1.14, "rev-vdW-DF2": -0.74, "RPBE": 0.24, "ωB97M-V": -0.96}, "agreement": "The slab's 4 methods with dispersion agree on the sign, and span 0.40 eV, or 41% of r²SCAN+rVV10's value. RPBE, without dispersion, has the opposite sign to r²SCAN+rVV10.", "zero_point_term_to_add_eV": {"r²SCAN+rVV10": 0.03}}, {"quantity": "reaction energy", "definition": "The energy of the surface after the step less that of the reactants apart. It's negative where the step releases energy.", "eV": {"r²SCAN+rVV10": -1.16, "HSE06-D3(BJ)": -1.38, "rev-vdW-DF2": -0.92, "RPBE": 0.09, "ωB97M-V": -1.26}, "agreement": "The slab's 4 methods with dispersion agree on the sign, and span 0.46 eV, or 40% of r²SCAN+rVV10's value. RPBE, without dispersion, has the opposite sign to r²SCAN+rVV10.", "zero_point_term_to_add_eV": {"r²SCAN+rVV10": 0.05}}], "states": {"about": "All of these are r²SCAN+rVV10's, unless a key names another method. An atom's number is its place in the cell, and a bonded neighbour is any atom within about 1.3 times the sum of the covalent radii, which at a saddle can be a mere contact. Energies count from the surface before the step, with any arriving gas far away. A slab's gap and edges are those of the whole thin slab at its k-points, surface states and underside included, so they aren't the material's own. Those points omit Γ, so they can overstate even the slab's gap, and serve only to compare states. Where a molecule has no bound empty level, its LUMO is a state of its box. The dipole is the whole cell's, and is positive where its positive end is on top.", "in_order": [{"state": "the surface before the step", "is": "a minimum", "bonded_neighbours_Å": {"As2": "Ga4 2.40, Ga14 2.47, In5 2.58", "In5": "As2 2.58, As3 2.58, As17 2.58"}, "bader_charges_e": {"As2": -0.65, "In5": 0.75}, "gap_eV": {"r²SCAN+rVV10": 1.76, "HSE06-D3(BJ)": 2.13}, "band_edges_from_the_vacuum_eV": {"r²SCAN+rVV10": {"highest_filled": -5.44, "lowest_empty": -3.69}, "HSE06-D3(BJ)": {"highest_filled": -5.61, "lowest_empty": -3.48}}, "dipole_e_Å": -0.09}, {"state": "the arriving gas", "is": "a molecule of GaC₃H₉", "lengths_Å": {"Ga73–C74": 1.96}, "bonded_neighbours_Å": {"Ga73": "C78 1.96, C74 1.96, C82 1.96", "C74": "H76 1.09, H77 1.09, H75 1.09, Ga73 1.96"}, "bader_charges_e": {"Ga73": 1.31, "C74": -0.41}, "homo_lumo_gap_eV": {"r²SCAN+rVV10": 5.45, "HSE06-D3(BJ)": 6.18}}, {"state": "the adsorbed complex", "is": "a minimum off the path, the lowest that was found with the gas whole, which may lie at another site", "energy_eV": -0.97, "lengths_Å": {"Ga73–C74": 2.0, "Ga73–As3": 2.67, "H85–Ga12": 2.18}, "bonded_neighbours_Å": {"As3": "Ga6 2.40, Ga15 2.48, Ga73 2.67, In5 2.58", "Ga12": "As7 2.42, As9 2.43, As24 2.44", "Ga73": "C78 1.97, C74 2.00, C82 2.00, As3 2.67", "C74": "H76 1.09, H77 1.09, H75 1.10, Ga73 2.00", "H85": "C82 1.10"}, "bader_charges_e": {"As3": -0.77, "Ga12": 0.74, "Ga73": 1.27, "C74": -0.4, "H85": -0.07, "sum over the atoms from the gas": -0.1}, "gap_eV": {"r²SCAN+rVV10": 1.83, "HSE06-D3(BJ)": 2.22}, "dipole_e_Å": -0.07, "other_bonds_since_the_reactants": "As3–Ga73 formed"}, {"state": "the surface after the step", "is": "a minimum", "energy_eV": -1.16, "lengths_Å": {"Ga73–As2": 2.42, "C74–In5": 2.17, "Ga73–C74": 5.05}, "bonded_neighbours_Å": {"As2": "Ga4 2.41, Ga73 2.42, Ga14 2.46, In5 2.72", "In5": "C74 2.17, As3 2.62, As17 2.65, As2 2.72", "Ga73": "C82 1.95, C78 1.96, As2 2.42", "C74": "H76 1.09, H75 1.09, H77 1.09, In5 2.17"}, "bader_charges_e": {"As2": -0.84, "In5": 0.96, "Ga73": 1.14, "C74": -0.36, "sum over the atoms from the gas": -0.02}, "gap_eV": {"r²SCAN+rVV10": 1.79, "HSE06-D3(BJ)": 2.18}, "band_edges_from_the_vacuum_eV": {"r²SCAN+rVV10": {"highest_filled": -5.05, "lowest_empty": -3.26}, "HSE06-D3(BJ)": {"highest_filled": -5.25, "lowest_empty": -3.07}}, "dipole_e_Å": 0.2}]}, "structures": {"about": "Positions in Å of the reacting groups and the atoms that hold them, with the vacuum along +z. The slab is periodic in its plane, so two bonded atoms may be printed a cell apart. The minima and saddles are r²SCAN+rVV10's.", "the surface before the step": "As2 3.84 1.02 15.56; As3 8.13 1.03 15.56; Ga4 1.97 2.32 14.83; In5 5.98 2.33 14.96; Ga14 3.97 -0.07 13.35; As17 5.99 4.23 13.21", "the surface after the step": "As2 3.96 1.25 15.28; As3 8.12 1.02 15.56; Ga4 1.86 2.33 14.81; In5 6.18 2.78 15.56; Ga14 4.00 -0.10 13.22; As17 6.00 4.15 13.30; Ga73 3.79 -0.67 16.76; C74 5.87 3.90 17.40; H75 6.60 4.70 17.48; H76 4.87 4.33 17.40; H77 5.97 3.22 18.24; C78 5.53 -1.29 17.41; H79 6.32 -1.19 16.67; H80 5.82 -0.64 18.25; H81 5.48 -2.31 17.78; C82 2.08 -1.36 17.40; H83 2.20 -2.37 17.81; H84 1.75 -0.70 18.21; H85 1.29 -1.34 16.66"}, "notes_on_the_results": {"doubts": ["In the adsorbed complex the molecule is bonded to As3, outside the named site. So a value that counts from or to that complex isn't this site's own."]}, "run_times": ["relaxations with the learned potential PET-MAD and D3(BJ) (72 atoms): 20 s on 8 vCPUs (AMD EPYC).", "search for the step's paths with the learned potential PET-MAD and D3(BJ), 2 runs (85 atoms): 1,980 to 2,768 s each on 16 vCPUs (AMD EPYC).", "r²SCAN+rVV10 relaxation in our DFT code, with the learned potential PET-MAD choosing the steps, 8 runs (72 to 85 atoms): 132 to 500 s each on 16 vCPUs (AMD EPYC, Intel Xeon).", "r²SCAN+rVV10 single point in our DFT code, with a search for lower electronic states, 8 runs (72 to 85 atoms): 207 to 314 s each on 16 vCPUs (AMD EPYC 9755, Intel Xeon, Intel Xeon 6975P-C).", "r²SCAN+rVV10 relaxation of a molecule in our DFT code, with the learned potential PET-MAD choosing the steps (13 atoms): 19 s on 8 vCPUs (AMD EPYC).", "r²SCAN+rVV10 single point of a molecule in our DFT code, with a search for lower electronic states (13 atoms): 30 s on 8 vCPUs (AMD EPYC).", "r²SCAN+rVV10 search for saddles and their ends in our DFT code, with the learned potential PET-MAD choosing the steps, 2 runs (85 atoms): 8,696 to 9,653 s each on 16 vCPUs (AMD EPYC).", "search for the lowest product with the learned potential PET-MAD and D3(BJ) (85 atoms): 278 s on 16 vCPUs (AMD EPYC).", "rev-vdW-DF2 single point of a molecule in our DFT code, with a search for lower electronic states (13 atoms): 15 s on 8 vCPUs (AMD EPYC).", "RPBE single point of a molecule in our DFT code, with a search for lower electronic states (13 atoms): 14 s on 8 vCPUs (AMD EPYC).", "HSE06-D3(BJ) single point of a molecule in our DFT code, with a search for lower electronic states (13 atoms): 25 s on 8 vCPUs (AMD EPYC).", "ωB97M-V single point of a molecule in our DFT code, with a search for lower electronic states (13 atoms): 55 s on 8 vCPUs (AMD EPYC).", "rev-vdW-DF2 single point in our DFT code, with a search for lower electronic states, 4 runs (72 to 85 atoms): 108 to 201 s each on 16 vCPUs (AMD EPYC, Intel Xeon).", "RPBE single point in our DFT code, with a search for lower electronic states, 4 runs (72 to 85 atoms): 88 to 189 s each on 16 vCPUs (AMD EPYC, Intel Xeon).", "HSE06-D3(BJ) single point in our DFT code, with a search for lower electronic states, 4 runs (72 to 85 atoms): 24 to 30 s each on one H100.", "ωB97M-V single point in our DFT code, with a search for lower electronic states, 4 runs (72 to 85 atoms): 67 to 72 s each on one H100.", "r²SCAN+rVV10 force constants by finite differences in our DFT code, 4 runs (72 to 85 atoms): 1,088 to 4,042 s each on 16 vCPUs (AMD EPYC, Intel Xeon).", "r²SCAN+rVV10 force constants by finite differences in our DFT code (13 atoms): 217 s on 8 vCPUs (AMD EPYC)."]}